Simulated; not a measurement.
{"formula": "Sn2Sb2Se5", "space_group": "P-3m1", "property": "relaxed structure and formation energy", "method": {"name": "r²SCAN+rVV10", "program": "our DFT code", "known_error": "On layered crystals in our tests, it missed measured formation enthalpies by 0.08 eV per atom and volumes by 1.9% on average. Its competing phases and elements may have used any of our builds. Put on one zero, their energies agreed within 0.13 meV per atom in nine of ten, but about one magnetic run in fifty ended in another state."}, "notes": ["The values with spin–orbit coupling rest on a further run, with no atom moved. All the others leave it out. In our tests on six compounds, our DFT code and VASP differed by 0.01 eV per atom on average in the coupling's effect on the formation energy.", "The hull is built from a list of measured and predicted phases of these elements, in the same method. Most of those were relaxed by a learned potential and then loosely by DFT, which in a few left the potential's cell as it was.", "A label such as Se1 counts that element's sites, in the structure's order.", "The formation energy is relative to grey Sn, rhombohedral Sb and trigonal Se.", "Our list of phases has no other structure of this formula, so none was compared.", "Its two gaps alone don't show whether spin–orbit coupling has inverted the bands."], "caution": "Some of these results are doubtful; see the notes after them.", "structure": {"cell": {"a": 4.113, "c": 16.597}, "sites": [["Sn", "2d", "1/3", "2/3", 0.1087], ["Sb", "2c", 0, 0, 0.3274], ["Se", "1a", 0, 0, 0], ["Se", "2d", "1/3", "2/3", 0.4166], ["Se", "2d", "1/3", "2/3", 0.7857]], "relaxed_in": "r²SCAN+rVV10", "before_relaxation": {"source": "a calculated one, made by putting other elements into a structure from the Materials Project or the Crystallography Open Database and relaxing it with the learned potential PET-OMat", "space_group": "P-3m1", "cell": {"a": 4.152, "c": 17.352}, "sites": [["Sn", "2d", "1/3", "2/3", 0.1052], ["Sb", "2c", 0, 0, 0.3166], ["Se", "1a", 0, 0, 0], ["Se", "2d", "1/3", "2/3", 0.4033], ["Se", "2d", "1/3", "2/3", 0.7925]]}}, "values": {"formation_energy_eV_per_atom": -0.343, "energy_above_hull_meV_per_atom": 30, "cohesive_energy_eV_per_atom": 3.24, "band_gap_eV": 0.25, "gap_is_direct": false, "least_direct_gap_eV": 0.28, "density_g_per_cm3": 5.98, "volume_Å3_per_atom": 27.02, "magnetic_order": "none", "formation_energy_with_spin_orbit_eV_per_atom": -0.333, "band_gap_with_spin_orbit_eV": 0.16, "least_direct_gap_with_spin_orbit_eV": 0.21, "dimensions_of_bonding": 2, "is_polar": false, "nearest_neighbours_Å": {"Sb–Se": 2.8, "Sn–Se": 2.95}, "neighbours": {"Sn": "6 Se (3 at 2.95 and 3 at 2.98 Å) [SnSe₆ octahedron]", "Sb": "6 Se (3 at 2.80 and 3 at 3.03 Å) [SbSe₆ octahedron, angles 86 to 95°]", "Se1": "6 Sn at 2.98 Å", "Se2": "3 Sb at 2.80 Å", "Se3": "3 Sn at 2.95 Å and 3 Sb at 3.03 Å"}, "lowest_mixture_of_other_formulas": [{"formula": "Sb2Se3", "space_group": "Pnma", "share_of_atoms": 0.556, "formation_energy_eV_per_atom": -0.289, "structure_is_from": "the Materials Project"}, {"formula": "SnSe", "space_group": "Pnma", "share_of_atoms": 0.444, "formation_energy_eV_per_atom": -0.478, "structure_is_from": "the Materials Project"}], "energy_above_that_mixture_meV_per_atom": 30}, "measured": ["Measured on Sn2Sb2Se5 (phase not stated): formation enthalpy -338.6 kJ/mol (298 K, EMF).", "Measured on Sn2Sb2Se5 (phase not stated): formation enthalpy -338.6 kJ/mol, or -0.3899 eV/atom (298 K, EMF).", "Measured on Sn2Sb2Se5 (phase not stated): formation enthalpy -0.3899 eV/atom (298 K, EMF)."], "notes_on_the_results": {"notes": ["DFT reaches this structure both by itself and after a learned potential has taken the relaxation's first steps. No distortion of lower symmetry was looked for, except any that an order of spins or orbitals brings, so the crystal may be unstable against one.", "With a gap as narrow as this crystal's, r²SCAN+rVV10 can put the wrong valley lowest, as it does in Ge.", "Through its 6 Se, Sn shares edges with 9 Sn and 3 Sb, and corners with 3 Sn (Sn–Se–Sn 180°) and 3 Sb. Through its 6 Se, Sb shares edges with 3 Sn and 6 Sb, and corners with 3 Sn.", "The strongest bonds, judged by their lengths, form layers, and the shortest contact between those is Se–Se at 3.65 Å.", "The relaxed crystal is itself among the listed phases, one from OQMD.", "No moments survive from a start with parallel spins.", "The band gap is indirect, from a point near k = (0, 0.39, 0.42) to Γ. The least direct gap lies at Γ. Here k is in the reciprocal axes of the conventional cell.", "In r²SCAN+rVV10, a gap as narrow as this crystal's is often half the real one, or less."]}, "run_times": {"relaxation_and_ground_state": ["The learned potential PET-MAD, first guess at the structure, which DFT may not use (9 atoms): 15 s on 4 vCPUs (Intel Xeon).", "Our DFT code, r²SCAN+rVV10 single point, 5 runs (9 atoms): from 5 s to 15 s (both of those: 36 k-points, spin-polarised) on 4 vCPUs, summing to 48 s.", "Our DFT code, r²SCAN+rVV10 relaxation, 4 runs (9 atoms): from 10 s (36 k-points, 5 steps) to 17 s (225 k-points, 4 steps) on 4 vCPUs (Intel Xeon), summing to 57 s.", "Our DFT code, r²SCAN+rVV10 single point with band energies, 3 runs (9 atoms, 144 k-points): from 7 s (bands at 4 k-points) to 29 s (bands at 45 k-points) on 4 vCPUs, summing to 55 s.", "Our DFT code, r²SCAN+rVV10+SOC single point with band energies, 2 runs (9 atoms, 72 k-points): 22 s (bands at 8 k-points) and 39 s (with a search for the band edges over many further k-points) on 4 vCPUs.", "Together these used 16 vCPU-minutes."]}}